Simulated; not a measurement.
{"material": "amorphous SiO₂/largely crystalline HfO₂ with an oxide layer of Y, at 3.6×10¹⁴ cations/cm²", "family": "thinner and thicker dipole layers between amorphous silica and largely crystalline hafnia", "design": {"dopant": "Y", "codopant": null, "share": 50, "cations": 4}, "added_cations_1e14_per_cm2": {"Y": 3.63}, "method": "Learned potentials made this structure. NEP89 quenched the two films, and PET-MAD relaxed them, and then, with every mass set to 25 u, melted the middle of the stack at 5000 K, held it at 3200 K for 4.5 ps, cooled it to 1400 K in 9 ps and then to 100 K, and relaxed it. r²SCAN at 500 eV (PAW, Γ point, dipole correction) then relaxed it for up to 12 steps, towards 0.12 eV/Å. Atoms tagged 0 stayed where the potentials put them, and those tagged 2 moved as one body. The undoped stacks' and crystalline oxides' values were calculated beforehand in the DFT code, with the same PAW files. A threshold shift is the vacuum step of a blank, which is the same stack with a layer of HfO₂, less this stack's. The blank's layer has as many cations as this one. What HSE06 adds to the blank is taken from a blank with eight. No cell was tested for whether bonds still join the silica to the hafnia.", "check_against_measurements": "At this dose the method failed its check. With La, Al and Y, mean shifts from the blank were 0.165 V off, where predicting no shift gives 0.166, though the three came out in the measured order. From the stack with no layer, which wasn't the check's zero, they were 0.05 V off. The measured values were interpolated or scaled from other doses, and the other elements and quantities are unchecked at this one. Measured with Y alone, in other stacks: −0.14 V for 0.1 nm of its oxide, and −0.22 V for 0.7 nm (Zheng et al., IEEE Transactions on Electron Devices, 2022).", "limits": "There is no silicon channel, gate metal or fixed charge, and the layer was put at the interface by hand. The potentials have no explicit long-range electrostatics. PET-MAD's energies favour large dipoles more than r²SCAN's do, so it probably exaggerates differences between layers. The slab's free faces can set its gap. The melt's height is fixed by an assumed volume for each oxide, which the added thickness mostly repeats.", "note": "This is one small glass. Its step scatters from glass to glass by 0.6 to 1.2 V, depending on the layer, so only the mean of many is a prediction. A state's shares are as the DFT code divides it among the atoms, and another division would give other shares.", "zero_of_the_shifts": "The blank only adds HfO₂ to HfO₂, which should shift nothing, yet its vacuum step lies 0.21 ± 0.05 V from that of the stack with no layer, for an unknown cause. So the zero of these shifts is unsure by about that much, and those from the blank were mostly more negative than the measured ones. This layer's mean shift is negative from the blank and positive from the stack with no layer, so the calculation doesn't show which way it moves a threshold.", "threshold_shift_of_all_cells_V": {"mean": -0.165, "standard_error": 0.071, "cells": 128, "mean_from_the_stack_with_no_layer": 0.048}, "r2SCAN": {"vacuum_step_hafnia_less_silica_eV": -2.257, "slab_gap_eV": 3.364, "highest_filled_state_shares": {"O": 0.94, "Si": 0.01, "Hf": 0.02, "Y": 0.03}, "lowest_empty_state_shares": {"O": 0.44, "Si": 0.0, "Hf": 0.55, "Y": 0.0}, "threshold_shift_V": 1.594, "largest_force_left_eV_per_angstrom": 0.109, "dopants": {"Y": {"effective_coordination_number": 4.79, "oxygen_bond_angstrom": 2.228, "share_of_its_oxygens_on_Si": 0.26, "share_of_its_oxygens_on_Hf": 0.79}}, "Si_O_Si_bridges": 43, "oxygens_on_one_Si": 10, "O_O_bonds": 0}, "structure_from_the_learned_potentials": {"cell_angstrom": [10.5, 10.5, 28.0], "elements": "O O O O O O O O O Si O O Si Si O Si Si Si O O O O O O O Si O O O O O Si O O O O O O O O O O Si Si Si O Si O O O Si O O O Si Si O O Si Si Si O Si O Si Si O O Si O Si Si O Hf O O Hf Hf Hf O O Hf Hf O O O O Hf O O O O Hf Hf Hf Hf Hf O O O O Hf Hf O O O Hf O Hf O O O Hf Hf O O Hf O O Hf O Hf O O O Hf Hf O O O O O O Hf O O O O O O O O O O O O O O O Y Y Y O Y", "tags": "0110111011010100010100100010011100100001110011011111110100010000010011112111221212211112112211111122211222221222112122222212122111112212221211111111111111", "positions_angstrom": [[2.528, 2.356, 7.862], [5.466, 10.394, 12.391], [10.052, 9.902, 10.835], [9.384, 2.866, 5.589], [2.216, 5.331, 13.562], [0.919, 2.697, 13.475], [10.224, 0.158, 13.465], [5.701, 1.542, 8.247], [4.737, 1.906, 10.869], [2.425, 8.572, 9.65], [9.777, 0.232, 5.859], [0.198, 4.518, 15.068], [1.121, 2.605, 8.636], [9.27, 10.439, 12.121], [4.651, 5.591, 5.319], [5.046, 5.304, 8.473], [5.757, 1.38, 6.634], [0.116, 0.012, 9.426], [10.267, 6.33, 7.674], [7.19, 2.384, 10.195], [6.161, 8.542, 7.977], [0.676, 4.146, 8.479], [1.62, 5.794, 17.122], [8.3, 8.687, 6.307], [2.06, 7.514, 8.46], [2.782, 2.344, 6.243], [6.33, 8.726, 10.515], [6.246, 7.569, 5.534], [6.214, 5.723, 7.442], [7.599, 6.273, 14.244], [1.546, 9.85, 9.158], [1.526, 4.028, 14.207], [2.756, 3.814, 5.555], [6.211, 10.37, 6.16], [8.894, 1.448, 11.807], [10.495, 1.789, 7.794], [9.468, 9.701, 8.313], [2.093, 6.323, 6.15], [4.251, 1.66, 6.021], [3.976, 9.018, 9.399], [0.728, 1.608, 9.909], [9.863, 5.94, 12.548], [6.706, 8.83, 6.48], [8.045, 3.649, 6.175], [6.439, 9.154, 12.062], [6.542, 2.273, 12.776], [3.29, 5.213, 6.138], [5.332, 5.406, 13.25], [2.215, 8.1, 11.168], [4.964, 6.615, 9.434], [5.14, 1.477, 12.414], [5.365, 3.986, 9.339], [7.988, 9.522, 12.445], [7.391, 6.243, 11.605], [1.117, 7.121, 7.189], [7.746, 2.538, 11.704], [1.428, 1.684, 5.594], [7.371, 4.934, 5.347], [9.78, 4.975, 8.441], [10.365, 1.688, 14.255], [6.162, 5.963, 5.836], [6.855, 2.518, 6.199], [9.676, 9.382, 6.742], [8.59, 4.231, 7.615], [10.389, 1.69, 6.163], [5.361, 8.206, 9.33], [3.717, 4.89, 7.668], [0.492, 8.458, 6.497], [8.787, 5.416, 11.467], [9.278, 5.357, 9.926], [5.678, 2.427, 9.618], [6.541, 6.406, 13.004], [3.531, 9.058, 22.681], [0.297, 4.323, 17.171], [1.335, 8.762, 17.006], [1.238, 2.881, 18.052], [1.782, 2.657, 22.25], [1.783, 7.906, 22.248], [8.174, 2.852, 19.073], [7.034, 6.617, 22.617], [3.626, 7.408, 15.102], [3.531, 5.242, 21.15], [5.282, 7.905, 22.249], [8.433, 3.931, 11.981], [0.53, 1.126, 15.62], [4.167, 1.796, 13.656], [7.224, 7.771, 18.542], [0.036, 10.493, 21.15], [0.14, 7.772, 14.401], [0.125, 0.21, 18.987], [0.03, 3.808, 22.674], [5.281, 9.373, 20.861], [1.446, 7.149, 18.471], [3.941, 2.008, 15.645], [5.192, 7.364, 18.493], [0.316, 9.576, 15.4], [9.521, 6.171, 14.531], [6.495, 2.535, 18.184], [0.033, 6.618, 22.617], [3.534, 1.368, 22.623], [1.783, 4.122, 20.859], [5.25, 0.644, 18.166], [3.271, 8.927, 16.325], [8.785, 9.376, 20.857], [1.785, 1.395, 20.669], [8.786, 6.647, 20.663], [8.782, 2.655, 22.243], [0.033, 9.06, 22.675], [5.093, 4.14, 18.093], [7.03, 3.806, 22.67], [5.279, 1.394, 20.663], [7.034, 1.366, 22.614], [8.624, 6.37, 18.437], [1.852, 1.099, 18.408], [5.282, 6.644, 20.665], [5.694, 1.02, 16.158], [5.281, 2.656, 22.244], [8.782, 4.125, 20.856], [8.788, 1.397, 20.661], [0.032, 5.241, 21.149], [1.785, 6.644, 20.665], [7.033, 10.49, 21.148], [10.03, 7.791, 18.624], [3.532, 3.809, 22.676], [5.14, 9.178, 17.415], [7.032, 5.242, 21.148], [3.532, 10.491, 21.154], [10.305, 5.176, 19.02], [9.144, 5.773, 16.625], [3.264, 7.893, 18.292], [3.818, 5.293, 19.092], [3.515, 0.13, 19.132], [1.785, 9.37, 20.857], [8.784, 7.908, 22.245], [5.319, 3.636, 15.973], [3.532, 6.617, 22.62], [0.033, 1.367, 22.62], [5.28, 4.123, 20.854], [3.01, 0.507, 16.664], [7.033, 9.058, 22.674], [7.205, 4.812, 19.028], [3.975, 2.454, 17.902], [5.321, 5.973, 17.114], [7.081, 0.233, 19.038], [8.901, 2.283, 14.486], [9.028, 9.619, 16.213], [5.954, 7.933, 12.992], [2.635, 3.578, 15.339], [2.245, 9.444, 14.582], [2.167, 7.649, 13.283], [7.286, 2.475, 15.811], [4.194, 5.372, 15.007], [9.004, 3.0, 17.38], [8.794, 9.576, 18.254]]}, "structure_after_r2SCAN": {"cell_angstrom": [10.5, 10.5, 28.0], "elements": "O O O O O O O O O Si O O Si Si O Si Si Si O O O O O O O Si O O O O O Si O O O O O O O O O O Si Si Si O Si O O O Si O O O Si Si O O Si Si Si O Si O Si Si O O Si O Si Si O Hf O O Hf Hf Hf O O Hf Hf O O O O Hf O O O O Hf Hf Hf Hf Hf O O O O Hf Hf O O O Hf O Hf O O O Hf Hf O O Hf O O Hf O Hf O O O Hf Hf O O O O O O Hf O O O O O O O O O O O O O O O Y Y Y O Y", "tags": "0110111011010100010100100010011100100001110011011111110100010000010011112111221212211112112211111122211222221222112122222212122111112212221211111111111111", "positions_angstrom": [[2.528, 2.356, 7.862], [5.466, 10.363, 12.374], [10.092, 9.861, 10.758], [9.384, 2.866, 5.589], [2.304, 5.225, 13.326], [0.974, 2.623, 13.229], [10.279, 0.112, 13.314], [5.701, 1.542, 8.247], [4.762, 1.875, 10.808], [2.435, 8.64, 9.562], [9.777, 0.232, 5.859], [0.231, 4.45, 14.806], [1.121, 2.605, 8.636], [9.283, 10.411, 12.009], [4.651, 5.591, 5.319], [5.046, 5.304, 8.473], [5.757, 1.38, 6.634], [0.128, 0.031, 9.366], [10.267, 6.33, 7.674], [7.198, 2.435, 10.173], [6.161, 8.542, 7.977], [0.676, 4.146, 8.479], [1.646, 5.695, 16.838], [8.3, 8.687, 6.307], [2.06, 7.514, 8.46], [2.782, 2.344, 6.243], [6.318, 8.722, 10.491], [6.246, 7.569, 5.534], [6.214, 5.723, 7.442], [7.668, 6.288, 14.154], [1.564, 9.904, 9.03], [1.561, 3.957, 13.967], [2.756, 3.814, 5.555], [6.211, 10.37, 6.16], [8.903, 1.419, 11.682], [10.495, 1.789, 7.794], [9.468, 9.701, 8.313], [2.093, 6.323, 6.15], [4.251, 1.66, 6.021], [3.988, 9.063, 9.332], [0.733, 1.607, 9.904], [9.939, 5.892, 12.445], [6.706, 8.83, 6.48], [8.045, 3.649, 6.175], [6.45, 9.138, 12.03], [6.564, 2.201, 12.762], [3.29, 5.213, 6.138], [5.43, 5.347, 13.125], [2.215, 8.185, 11.077], [4.941, 6.623, 9.428], [5.142, 1.44, 12.334], [5.352, 3.995, 9.347], [8.001, 9.514, 12.381], [7.448, 6.277, 11.539], [1.117, 7.121, 7.189], [7.763, 2.524, 11.678], [1.428, 1.684, 5.594], [7.371, 4.934, 5.347], [9.78, 4.975, 8.441], [10.441, 1.64, 14.062], [6.162, 5.963, 5.836], [6.855, 2.518, 6.199], [9.676, 9.382, 6.742], [8.59, 4.231, 7.615], [10.389, 1.69, 6.163], [5.348, 8.208, 9.308], [3.717, 4.89, 7.668], [0.492, 8.458, 6.497], [8.799, 5.388, 11.434], [9.265, 5.306, 9.908], [5.693, 2.444, 9.588], [6.596, 6.404, 12.932], [3.583, 8.88, 22.397], [0.388, 4.156, 16.9], [1.412, 8.681, 16.804], [1.294, 2.74, 17.856], [1.834, 2.479, 21.967], [1.835, 7.728, 21.964], [8.204, 2.651, 18.781], [7.086, 6.439, 22.333], [3.656, 7.304, 14.9], [3.583, 5.064, 20.866], [5.334, 7.727, 21.965], [8.398, 3.932, 12.013], [0.639, 1.11, 15.425], [4.099, 1.809, 13.487], [7.307, 7.628, 18.3], [0.088, 10.314, 20.866], [0.218, 7.738, 14.239], [0.16, 0.05, 18.729], [0.082, 3.63, 22.39], [5.333, 9.194, 20.577], [1.517, 7.017, 18.211], [3.908, 1.937, 15.465], [5.277, 7.259, 18.236], [0.414, 9.536, 15.203], [9.589, 6.151, 14.396], [6.538, 2.387, 17.861], [0.085, 6.44, 22.333], [3.585, 1.19, 22.339], [1.835, 3.943, 20.575], [5.297, 0.525, 17.883], [3.344, 8.824, 16.106], [8.836, 9.198, 20.573], [1.836, 1.217, 20.385], [8.837, 6.469, 20.379], [8.834, 2.477, 21.96], [0.085, 8.882, 22.391], [5.156, 4.014, 17.848], [7.081, 3.628, 22.386], [5.331, 1.215, 20.379], [7.085, 1.188, 22.33], [8.691, 6.202, 18.192], [1.886, 0.948, 18.163], [5.334, 6.466, 20.381], [5.681, 0.917, 15.871], [5.332, 2.478, 21.96], [8.834, 3.947, 20.572], [8.84, 1.218, 20.377], [0.084, 5.063, 20.865], [1.837, 6.465, 20.381], [7.084, 10.312, 20.864], [10.086, 7.628, 18.336], [3.584, 3.631, 22.392], [5.222, 9.056, 17.156], [7.083, 5.064, 20.864], [3.584, 10.313, 20.87], [10.373, 5.006, 18.75], [9.198, 5.594, 16.403], [3.344, 7.744, 18.042], [3.83, 5.11, 18.819], [3.572, -0.029, 18.859], [1.837, 9.192, 20.573], [8.836, 7.73, 21.961], [5.307, 3.539, 15.752], [3.584, 6.438, 22.336], [0.084, 1.189, 22.336], [5.332, 3.945, 20.57], [3.054, 0.391, 16.444], [7.085, 8.88, 22.39], [7.255, 4.634, 18.757], [4.023, 2.325, 17.679], [5.395, 5.862, 16.883], [7.144, 0.119, 18.759], [8.977, 2.22, 14.294], [9.105, 9.565, 15.966], [5.976, 7.915, 12.959], [2.584, 3.507, 15.188], [2.324, 9.382, 14.375], [2.21, 7.578, 13.096], [7.266, 2.375, 15.49], [4.2, 5.277, 14.809], [9.062, 2.842, 17.126], [8.837, 9.409, 17.989]]}, "run_times": ["melt and quench of 2 cells with the learned potential PET-MAD, 64 runs (154 atoms): 2,004 to 4,438 s each on 4 vCPUs (AMD EPYC, Intel Xeon).", "r²SCAN relaxation, 128 runs (154 atoms): 98 to 738 s each on 16 vCPUs (AMD EPYC, Intel Xeon).", "HSE06 single point, 4 runs (154 atoms): 364 to 607 s each on 16 vCPUs (AMD EPYC)."]}